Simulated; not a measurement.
{"formula": "Ag4CdSi2S7", "space_group": "Cc", "property": "point defect", "of": {"defect": "N on S's site", "site": ["S", "4a", 0.2416, 0.1769, 0.8528]}, "method": {"name": "r²SCAN supercell at one k-point, searched from several starting structures in PBEsol, corrected for its size, and set against HSE06's band edges", "program": "VASP 6.6.1, with our DFT code for the band edges and the permittivity, and pydefect 0.10.1 for the correction", "known_error": "Twenty-four acceptors' levels were 0.26 eV from measured ones on average, and mostly too deep; formation energies were 0.5 eV off for Schottky and Frenkel pairs, nearly all in halides, and a like calculation of neutral oxygen vacancies was 0.8 eV off."}, "notes": ["N₂ is taken as no richer than at 1000 K and 1 bar, and all else is at 0 K.", "Only the nearest neighbours are listed, so longer bonds may be left out.", "The remaining notes are on the crystal's structure and ground state.", "r²SCAN puts Cu's and Ag's filled d levels too high, so such a compound's gap is typically 0.6 to 1.1 eV too narrow, and can close."], "caution": "Some of these results are doubtful; see the notes after them.", "values": {"host_band_gap_eV": 2.38, "stable_charges": [0, -1], "further_charges_may_be_stable": true, "transition_levels": [{"charges": "0/-1", "above_valence_band_eV": null, "below_conduction_band_eV": null}], "formation_energy_with_fermi_level_at_valence_band_top_eV": {"0": null, "-1": 2.61}, "formation_energy_with_fermi_level_in_mid_gap_eV": 1.42, "growth_for_these_energies": {"favours_the_defect": "most", "chemical_potentials_from_elements_at_0_K_eV": {"N": -1.03, "S": -0.33}, "in_equilibrium_with": ["N₂ gas at 1000 K and 1 bar", "solid SiS₂ from the Materials Project", "solid Si₃N₄ from the Materials Project"]}}, "structure": {"cell": {"a": 17.219, "b": 6.712, "c": 10.566, "beta": 93.35}, "sites": [["Ag", "4a", 0, 0.1034, 0], ["Ag", "4a", 0.0675, 0.2875, 0.3618], ["Ag", "4a", 0.219, 0.3033, 0.077], ["Ag", "4a", 0.2705, 0.1688, 0.46], ["Cd", "4a", 0.426, 0.1659, 0.1719], ["Si", "4a", 0.1362, 0.1856, 0.7157], ["Si", "4a", 0.3457, 0.3276, 0.7883], ["S", "4a", 0.0475, 0.3237, 0.8185], ["S", "4a", 0.1088, 0.1121, 0.1717], ["S", "4a", 0.1591, 0.3472, 0.5535], ["S", "4a", 0.2416, 0.1769, 0.8528], ["S", "4a", 0.3173, 0.3661, 0.2633], ["S", "4a", 0.3861, 0.1952, 0.6218], ["S", "4a", 0.4312, 0.2795, 0.9381]], "relaxed_in": "r²SCAN", "starting_structure": "a guess, made by putting other elements into another crystal's structure, and relaxing or resizing it with learned potentials"}, "ground_state": {"method": "r²SCAN", "program": "our DFT code", "energy_above_hull_meV_per_atom": 5, "magnetic_order": "none"}, "notes_on_the_results": {"notes": ["Charges from +1 to −1 were calculated, in a supercell of 84 atoms whose images lie 10.6 Å apart. There, at one mean-value k-point, away from Γ, VASP relaxed ten defect structures with PBEsol, and then, with r²SCAN, the best at each charge that the defect held. A relaxation stops, often at its first step in the second functional, once it is predicted to gain under 4 meV more in the first or 8 meV in the second, and that gain is counted. One that runs out of steps may have up to 50 meV left. The size correction (after Kumagai and Oba) uses a static permittivity of 9.4 to 9.5 by axis. Of three sites it is on the one that is lowest at a charge of −1, by 0.89 and 0.90 eV in PBEsol. Its other charges were started only there, and on another site its levels may differ. Of the seven sites that S has, only three were calculated.", "Aligned by the mean electrostatic potential, HSE06's valence-band top lies 0.50 eV below r²SCAN's, and its conduction-band bottom 0.18 eV above r²SCAN's, whose gap is 1.70 eV with the supercell's settings. Unless it is said below, a deep level stays put while those edges move, so its depth changes by that edge's shift.", "The level (0/−1) isn't settled: at a charge of 0, the search for a trapped hole found only one that has at most a quarter of its orbital on any one atom, and whose depth this method can't give. Such a carrier can still be a small polaron that one atom shares with its neighbours. By r²SCAN or r²SCAN+rVV10, with the self-interaction taken out, most that we examined had over two thirds of their orbital on seven atoms. It isn't known whether the defect can turn positive.", "At a charge of −1, it has 2 Si at 1.72 Å and 2 Ag at 2.37 Å, where S had 2 Si at 2.20 to 2.26 Å and 2 Ag at 2.57 to 2.62 Å, and lies 0.3 Å off the site.", "These energies put the crystal 5 meV per atom above its competing phases of other formulas, which is within the functional's error, so it is taken as level with them, which narrows the chemical potentials' range or fixes them.", "These further numbers aren't settled. A state at a charge of 0 isn't counted, since a carrier might trap itself more deeply. If it is counted, then by r²SCAN's own states, at +1, 0 and −1, (0/−1) lies 0.04 eV above the valence-band top. A carrier in a wide orbital is counted from its band edge there, and moves with it from r²SCAN to HSE06. The energy of a hole in a wide orbital depends on the cell. At its one k-point, the perfect crystal's highest filled level lies 0.18 eV below the valence-band top. At a charge of 0 the search for a trapped hole found one that is bound by 0.38 eV, but only 20% of it lies on its leading atom. The distortion that traps the hole costs 0.19 eV, so that its light would peak at 1.81 eV.", "These numbers aren't settled, and are only for information. With the Fermi level at the valence-band top, the formation energy came out at 2.43 eV or less at a charge of 0. A bound isn't a run's energy, but that of the next charge with a weakly bound carrier added.", "With the Fermi level at the valence-band top, the formation energy is 2.86 eV at a charge of +1. By these runs that charge is never stable, and in a larger cell the defect may not keep it."]}, "run_times": {"this_property": ["Our DFT code, r²SCAN single point (28 atoms, 24 k-points): 44 s on 4 vCPUs (AMD EPYC).", "Our DFT code, HSE06 single point with band energies (28 atoms, 30 k-points, bands at 2 k-points): 7.4 min on 32 vCPUs (AMD EPYC).", "Our DFT code, r²SCAN single point with band energies (28 atoms, 36 k-points, bands at 4 k-points): 16 s on 16 vCPUs (AMD EPYC).", "Our DFT code, r²SCAN DFPT Γ-point phonons, permittivity and Born charges with their ground state (28 atoms, 24 k-points, further k-points of its own for the field's response): 5.5 min on 16 vCPUs (AMD EPYC).", "pydefect, finite-size charge corrections, 16 runs: 2 to 3 s each on 4 vCPUs (Intel Xeon), summing to 36 s.", "Its runs, timed or not, include those on the perfect crystal, and any on an element, but not those behind its hull of competing phases."]}}